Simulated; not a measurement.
{"series": "Ions by the loss of EtCp from Ru(EtCp)X, in the gas", "what_changes": "the ligand X", "about": "These values are gathered from the members' own records, and the series may have further members that aren't given here. A pair of members is compared in the methods that have both. The methods disagree on it if two put it in opposite orders, each by more than any stated margin, and it's otherwise too close to tell if one is within that margin. Signs are counted likewise. A percentage is null where the mean size is within the margin. Agreement between methods doesn't show that they're right.", "quantities": [{"quantity": "the threshold at 0 K of dissociative attachment, with the electron on what is lost, in eV", "methods_and_checks": ["A threshold is the least energy that an electron has to bring for the parts at rest, with no barrier or resonance calculated, and a negative one means that the step gives out energy. Single points in PySCF, in a triple-zeta basis with diffuse functions (quadruple zeta for CCSD(T)), on ωB97X-D3(BJ) structures, with a shared spin–orbit shift and, unless the value is vertical, zero-point energy. A member may never have been made. Each ion has the lowest form that any start reached. Other isomers weren't searched for, and may lie lower. Thresholds of attachment aren't checked against measurements."], "members": [{"member": "e⁻ + Ru(EtCp)2 → Ru(EtCp) + EtCp⁻ (X = EtCp, ethylcyclopentadienyl)", "ωB97M-V": 4.25, "PBE0-D3(BJ)": 4.24, "r²SCAN-D4": 4.24, "B2GP-PLYP-D3(BJ)": 4.59}, {"member": "e⁻ + Ru(EtCp)(dmpd) → Ru(dmpd) + EtCp⁻ (X = dmpd, 2,4-dimethylpentadienyl)", "ωB97M-V": 3.72, "PBE0-D3(BJ)": 3.65, "r²SCAN-D4": 3.63, "B2GP-PLYP-D3(BJ)": 4.07}, {"member": "e⁻ + Ru(EtCp)Me → RuMe + EtCp⁻ (X = Me)", "ωB97M-V": 2.23, "PBE0-D3(BJ)": 2.14, "r²SCAN-D4": 2.23, "B2GP-PLYP-D3(BJ)": 2.51}, {"member": "e⁻ + Ru(EtCp)Et → RuEt + EtCp⁻ (X = Et)", "note": "Ru(EtCp)Et has 1 further Ru–C contact at a bonding distance (2.30 Å) and 1 further Ru–H contact at a bonding distance (1.82 Å). One start of RuEt rearranged or fell apart, and ended 0.5 eV lower in the search's def2-SVP. The values are for the intact form.", "ωB97M-V": 2.59, "PBE0-D3(BJ)": 2.47, "r²SCAN-D4": 2.54, "B2GP-PLYP-D3(BJ)": 2.87}], "agreement": {"margin": 0.05, "all methods": {"on_each_member's_sign": {"agree": 4, "disagree": 0}, "on_each_pair's_order": {"agree": 6, "disagree": 0}}, "PBE0-D3(BJ) against ωB97M-V": {"on_each_member's_sign": {"agree": 4, "disagree": 0}, "on_each_pair's_order": {"agree": 6, "disagree": 0}, "mean_difference": -0.0725, "mean_absolute_difference_as_percent_of_the_mean_size": 2.3, "mean_absolute_difference_in_changes_between_members_as_percent_of_their_mean_size": 4.9}, "r²SCAN-D4 against ωB97M-V": {"on_each_member's_sign": {"agree": 4, "disagree": 0}, "on_each_pair's_order": {"agree": 6, "disagree": 0}, "mean_difference": -0.0375, "mean_absolute_difference_as_percent_of_the_mean_size": 1.2, "mean_absolute_difference_in_changes_between_members_as_percent_of_their_mean_size": 4.3}, "B2GP-PLYP-D3(BJ) against ωB97M-V": {"on_each_member's_sign": {"agree": 4, "disagree": 0}, "on_each_pair's_order": {"agree": 6, "disagree": 0}, "mean_difference": 0.312, "mean_absolute_difference_as_percent_of_the_mean_size": 9.8, "mean_absolute_difference_in_changes_between_members_as_percent_of_their_mean_size": 3.8}}}, {"quantity": "the threshold at 0 K of dissociative ionisation, in eV", "methods_and_checks": ["A threshold is the least energy that an electron has to bring for the parts at rest, with no barrier or resonance calculated, and a negative one means that the step gives out energy. Single points in PySCF, in a triple-zeta basis with diffuse functions (quadruple zeta for CCSD(T)), on ωB97X-D3(BJ) structures, with a shared spin–orbit shift and, unless the value is vertical, zero-point energy. A member may never have been made. Each ion has the lowest form that any start reached. Other isomers weren't searched for, and may lie lower. The check that follows covers only the members that are marked as within it. On 16 measured thresholds of dissociative ionisation (of halomethanes, three hydrides and three carbonyls), ωB97M-V is off by a mean of 0.25 eV (2.1%), which passes the limit of 3% that was set beforehand, as do its trends."], "members": [{"member": "e⁻ + Ru(EtCp)2 → Ru(EtCp)⁺ + EtCp + 2 e⁻ (X = EtCp, ethylcyclopentadienyl)", "ωB97M-V": 11.43, "PBE0-D3(BJ)": 11.35, "r²SCAN-D4": 11.32, "B2GP-PLYP-D3(BJ)": 11.7}, {"member": "e⁻ + Ru(EtCp)(dmpd) → Ru(dmpd)⁺ + EtCp + 2 e⁻ (X = dmpd, 2,4-dimethylpentadienyl)", "ωB97M-V": 10.98, "PBE0-D3(BJ)": 10.81, "r²SCAN-D4": 10.74, "B2GP-PLYP-D3(BJ)": 11.25}, {"member": "e⁻ + Ru(EtCp)Me → RuMe⁺ + EtCp + 2 e⁻ (X = Me)", "note": "The triplet of RuMe⁺ lies too close to its quintet to be sure of its spin.", "ωB97M-V": 11.4, "PBE0-D3(BJ)": 11.21, "r²SCAN-D4": 11.26, "B2GP-PLYP-D3(BJ)": 11.69}, {"member": "e⁻ + Ru(EtCp)Et → RuEt⁺ (rearranged) + EtCp + 2 e⁻ (X = Et)", "note": "Ru(EtCp)Et has 1 further Ru–C contact at a bonding distance (2.30 Å) and 1 further Ru–H contact at a bonding distance (1.82 Å). RuEt⁺ has 1 new Ru–C contact at a bonding distance (2.28 Å) and 1 new Ru–H contact at a bonding distance (1.75 Å). So this value isn't comparable with an intact ion's.", "ωB97M-V": 10.79, "PBE0-D3(BJ)": 10.78, "r²SCAN-D4": 10.86, "B2GP-PLYP-D3(BJ)": 11.32}], "agreement": {"margin": 0.05, "all methods": {"on_each_member's_sign": {"agree": 4, "disagree": 0}, "on_each_pair's_order": {"agree": 4, "disagree": 1, "too_close_to_tell": 1}}, "PBE0-D3(BJ) against ωB97M-V": {"on_each_member's_sign": {"agree": 4, "disagree": 0}, "on_each_pair's_order": {"agree": 4, "disagree": 0, "too_close_to_tell": 2}, "mean_difference": -0.112, "mean_absolute_difference_as_percent_of_the_mean_size": 1.0, "mean_absolute_difference_in_changes_between_members_as_percent_of_their_mean_size": 26.9}, "r²SCAN-D4 against ωB97M-V": {"on_each_member's_sign": {"agree": 4, "disagree": 0}, "on_each_pair's_order": {"agree": 4, "disagree": 1, "too_close_to_tell": 1}, "mean_difference": -0.105, "mean_absolute_difference_as_percent_of_the_mean_size": 1.3, "mean_absolute_difference_in_changes_between_members_as_percent_of_their_mean_size": 41.0}, "B2GP-PLYP-D3(BJ) against ωB97M-V": {"on_each_member's_sign": {"agree": 4, "disagree": 0}, "on_each_pair's_order": {"agree": 4, "disagree": 1, "too_close_to_tell": 1}, "mean_difference": 0.34, "mean_absolute_difference_as_percent_of_the_mean_size": 3.0, "mean_absolute_difference_in_changes_between_members_as_percent_of_their_mean_size": 34.2}}}, {"quantity": "the threshold at 0 K of dissociative attachment, with the electron on what remains, in eV", "methods_and_checks": ["A threshold is the least energy that an electron has to bring for the parts at rest, with no barrier or resonance calculated, and a negative one means that the step gives out energy. Single points in PySCF, in a triple-zeta basis with diffuse functions (quadruple zeta for CCSD(T)), on ωB97X-D3(BJ) structures, with a shared spin–orbit shift and, unless the value is vertical, zero-point energy. A member may never have been made. Each ion has the lowest form that any start reached. Other isomers weren't searched for, and may lie lower. Thresholds of attachment aren't checked against measurements."], "members": [{"member": "e⁻ + Ru(EtCp)2 → Ru(EtCp)⁻ + EtCp (X = EtCp, ethylcyclopentadienyl)", "note": "The methods disagree on the spin of Ru(EtCp)⁻: the quintet is lower in ωB97M-V, by up to 0.06 eV. The relaxed Ru(EtCp)⁻ is taken as the triplet in every method.", "ωB97M-V": 5.53, "PBE0-D3(BJ)": 5.34, "r²SCAN-D4": 5.15, "B2GP-PLYP-D3(BJ)": 5.82}, {"member": "e⁻ + Ru(EtCp)(dmpd) → Ru(dmpd)⁻ + EtCp (X = dmpd, 2,4-dimethylpentadienyl)", "ωB97M-V": 4.91, "PBE0-D3(BJ)": 4.69, "r²SCAN-D4": 4.49, "B2GP-PLYP-D3(BJ)": 5.19}, {"member": "e⁻ + Ru(EtCp)Me → RuMe⁻ + EtCp (X = Me)", "note": "In ωB97M-V, RuMe⁻ is a mixture of spins (⟨S²⟩ is 2.24, against 2.00 for a pure triplet), and no energy is corrected for that.", "ωB97M-V": 3.2, "PBE0-D3(BJ)": 3.1, "r²SCAN-D4": 3.02, "B2GP-PLYP-D3(BJ)": 3.66}, {"member": "e⁻ + Ru(EtCp)Et → RuEt⁻ + EtCp (X = Et)", "note": "Ru(EtCp)Et has 1 further Ru–C contact at a bonding distance (2.30 Å) and 1 further Ru–H contact at a bonding distance (1.82 Å). In ωB97M-V, RuEt⁻ is a mixture of spins (⟨S²⟩ is 2.23, against 2.00 for a pure triplet), and no energy is corrected for that.", "ωB97M-V": 3.57, "PBE0-D3(BJ)": 3.48, "r²SCAN-D4": 3.38, "B2GP-PLYP-D3(BJ)": 4.04}], "agreement": {"margin": 0.05, "all methods": {"on_each_member's_sign": {"agree": 4, "disagree": 0}, "on_each_pair's_order": {"agree": 6, "disagree": 0}}, "PBE0-D3(BJ) against ωB97M-V": {"on_each_member's_sign": {"agree": 4, "disagree": 0}, "on_each_pair's_order": {"agree": 6, "disagree": 0}, "mean_difference": -0.15, "mean_absolute_difference_as_percent_of_the_mean_size": 3.5, "mean_absolute_difference_in_changes_between_members_as_percent_of_their_mean_size": 5.8}, "r²SCAN-D4 against ωB97M-V": {"on_each_member's_sign": {"agree": 4, "disagree": 0}, "on_each_pair's_order": {"agree": 6, "disagree": 0}, "mean_difference": -0.292, "mean_absolute_difference_as_percent_of_the_mean_size": 6.8, "mean_absolute_difference_in_changes_between_members_as_percent_of_their_mean_size": 10.9}, "B2GP-PLYP-D3(BJ) against ωB97M-V": {"on_each_member's_sign": {"agree": 4, "disagree": 0}, "on_each_pair's_order": {"agree": 6, "disagree": 0}, "mean_difference": 0.375, "mean_absolute_difference_as_percent_of_the_mean_size": 8.7, "mean_absolute_difference_in_changes_between_members_as_percent_of_their_mean_size": 8.9}}}]}